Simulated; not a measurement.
{"formula": "ZnGa2Se4", "space_group": "I-4", "property": "surface energy and band edges", "of": {"face": "(1 0 1)", "terminations": ["Se, with Zn at 0.65 Å beneath it as cut", "Se, with Ga at 0.62 Å beneath it as cut"]}, "method": {"name": "r²SCAN on a slab", "program": "dft"}, "notes": ["The cut breaks 2.9 Ga–Se (2.42 Å) and 2.9 Zn–Se (2.47 Å) bonds per nm², for the two new faces together.", "The slab's two sides differ, so its energy and stress are their means, and any pair of numbers is in the order of the terminations.", "The slab is bare and stoichiometric. A learned potential (PET-OMat) chose its cut.", "The remaining notes are on the crystal's structure and ground state.", "The gap in r²SCAN is typically 20 to 30% too narrow, by our tests."], "caution": "Some of these results are doubtful; see the notes after them.", "values": {"mean_surface_energy_J_per_m2": null, "ionisation_energy_eV": null, "electron_affinity_eV": null}, "structure": {"cell": {"a": 5.569, "c": 10.929}, "sites": [["Zn", "2a", 0, 0, 0], ["Ga", "2b", 0, 0, 0.5], ["Ga", "2c", 0, 0.5, 0.25], ["Se", "8g", 0.2362, 0.257, 0.6322]], "relaxed_in": "r²SCAN", "starting_structure": "a calculated one from the Materials Project", "slab": {"atoms": 35, "thickness_A": 24.8, "surface_cell": {"a": 5.57, "b": 6.74, "gamma": 114.4}}}, "ground_state": {"method": "r²SCAN", "program": "dft", "energy_above_hull_meV_per_atom": 0, "magnetic_order": "none"}, "notes_on_the_results": {"notes": ["As cut, the slab has an electric field inside, from a polar cut or from charge that passes between its sides, and it wasn't relaxed. Another termination of this face needn't have one. Such a field tilts a slab's levels, and makes its energy depend on its thickness. So its figures are unreliable, and none is given as a value."], "on_the_method": {"known_error": "None applies, since it gives no value."}}, "run_times": {"this_property": ["The learned potential PET-OMat, first guess at the structure, which DFT may not use (7 atoms): 9 s on 4 vCPUs (AMD EPYC).", "The learned potential PET-OMat, screening and relaxations of candidate slabs, 5 runs (at most 128 atoms): from 57 s (1 face) to 4.2 min (13 faces) on 16 vCPUs (AMD EPYC), summing to 9.0 min.", "r²SCAN single point, 23 runs: from 16 s (42 atoms, 3 k-points, cell with vacuum) to 3.4 min (35 atoms, 90 k-points, cell with vacuum) on 16 vCPUs (AMD EPYC), summing to 26 min.", "r²SCAN single point, 9 runs: from 10 s (7 atoms, 63 k-points) to 71 s (28 atoms, 8 k-points, cell with vacuum) on 4 vCPUs (AMD EPYC), summing to 4.1 min.", "r²SCAN relaxation in a fixed cell, 8 runs (6 k-points, cell with vacuum): from 23 s (28 atoms, 6 steps) to 2.5 min (84 atoms, 5 steps) on 16 vCPUs (AMD EPYC), summing to 11 min.", "r²SCAN single point with band energies, 4 runs (cell with vacuum): from 74 s (42 atoms, 8 k-points, bands at 18 k-points) to 4.7 min (84 atoms, 6 k-points, bands at 17 k-points) on 16 vCPUs (AMD EPYC), summing to 12 min.", "r²SCAN single point with band energies (7 atoms, 4×4×4 k-mesh, bands at 1 k-point): 10 s on 4 vCPUs (AMD EPYC).", "HSE06 single point with band energies (7 atoms, 4×4×4 k-mesh, bands at 2 k-points): 33 s on 16 vCPUs (AMD EPYC).", "HSE06 single point, 3 runs (cell with vacuum): from 9.8 min (28 atoms, 6 k-points) to 21 min (56 atoms, 2 k-points) on 16 vCPUs (AMD EPYC), summing to 43 min.", "HSE06 single point (56 atoms, 4 k-points, cell with vacuum): 52 min on 32 vCPUs (AMD EPYC).", "Together these used 55 vCPU-hours.", "These runs were for 8 cuts of its faces together."]}}